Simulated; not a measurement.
{"formula": "PdAsO4", "space_group": "Pnc2", "property": "Bader charges", "method": {"name": "r²SCAN, with Bader's analysis of the density", "program": "our DFT code", "known_error": "In our tests on over 100 crystals, our DFT code's and VASP's mean charges of an element differed by 0.01 e in the median, and by about 0.3 e at most, in perchlorates, where our DFT code's match a calculation with all the electrons."}, "notes": ["Sites are numbered by element in the order of the structure's list, and are given only where an element's atoms differ by 0.05 e or more.", "A Bader charge is not an oxidation state: in a salt it's usually smaller, and in an alloy it also counts how the atoms share the space.", "Our own script averages the atoms' charges, and gives any maximum of the density on a bond between two like atoms of a non-metal or metalloid to those atoms.", "The remaining notes are on the crystal's structure and ground state.", "r²SCAN can choose the wrong magnetic order, or give one to a crystal that really has none."], "caution": "The crystal's structure or ground state is in some doubt; see the notes after the results.", "values": {"mean_charges_e": {"Pd": 1.38, "As": 2.84, "O": -1.06}, "charges_of_unlike_sites_e": {"O1": -0.99, "O2": -1.12}, "mean_basin_volumes_Å3": {"Pd": 12.2, "As": 6.2, "O": 10.5}}, "structure": {"cell": {"a": 5.223, "b": 4.351, "c": 5.316}, "sites": [["Pd", "2a", 0, 0, 0], ["As", "2b", 0.5, 0, 0.2957], ["O", "4c", 0.2001, 0.2152, 0.26], ["O", "4c", 0.3594, 0.7493, 0.5354]], "relaxed_in": "r²SCAN", "starting_structure": "a calculated one from the Alexandria database"}, "ground_state": {"method": "r²SCAN", "program": "our DFT code", "energy_above_hull_meV_per_atom": 105, "magnetic_order": "antiferromagnetic"}, "notes_on_the_results": {"notes": ["The remaining notes are on the crystal's structure and ground state.", "Without a U, the gap in r²SCAN of a compound with moments on an open d shell can be several times too narrow."]}, "run_times": {"this_property": ["Our DFT code, r²SCAN single point with Bader charges (24 atoms, 168 k-points, spin-polarised): 45 s on 16 vCPUs (Intel Xeon)."]}}